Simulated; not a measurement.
{"formula": "MnNi4Ga", "space_group": "C2/m", "property": "magnetocrystalline anisotropy and orbital moments", "method": {"name": "r²SCAN with spin–orbit coupling, in the projected form, by second variation, summed by tetrahedra", "program": "dft", "known_error": "On 20 ferromagnetic metals in our tests, given their measured structures and orders, it had the measured easy direction for 16 and the anisotropy constant within a factor of two for 10, but another order can reverse its sign. r²SCAN has no unique form for spins that can tilt. On 60 random magnets with small cells, in the DFT code but with smearing, older PAW data and coarser k-meshes, the spin–orbit part in its multicollinear form, which we trust less, differed from the projected form's by a median of 21%, and had the other sign for 6. In the projected form, second variation came within 10% of self-consistent runs for 56 of the 58 of those that had both."}, "notes": ["The anisotropy is for 0 K, and includes the dipolar energy. We haven't tested the orbital moments against measurements.", "An element's sites are numbered as they come in the structure.", "The remaining notes are on the crystal's structure and ground state.", "r²SCAN can give a metal moments that are too large, or that the real one lacks, and can choose the wrong order."], "values": {"anisotropy_constant_MJ_per_m3": 0.37, "anisotropy_energy_meV_per_magnetic_atom": 0.16, "easy_axis": "b", "hard_axis": "[−0.04 0 1]", "direction_is_clear_of_the_k_point_error": true, "orbital_moments_μB": {"spins along b": {"Mn": 0.017, "Ni1": 0.02, "Ni2": 0.03}, "spins along [1 0 0.58]": {"Mn": 0.016, "Ni1": 0.01, "Ni2": 0.021}}}, "structure": {"cell": {"a": 8.069, "b": 3.451, "c": 5.166, "beta": 108.55}, "sites": [["Mn", "2a", 0, 0, 0], ["Ni", "4i", 0.3321, 0, 0.1656], ["Ni", "4i", 0.3344, 0, 0.6651], ["Ga", "2c", 0, 0, 0.5]], "relaxed_in": "r²SCAN", "starting_structure": "a calculated one from the Alexandria database"}, "ground_state": {"method": "r²SCAN", "program": "dft", "energy_above_hull_meV_per_atom": 71, "magnetic_order": "antiferromagnetic"}, "notes_on_the_results": {"notes": ["In the calculated order, spins are parallel out to 3.45 Å, and opposed in all of the Mn–Mn pairs at 4.39 Å and in none at 5.17 Å. The real crystal's pattern can be another.", "Spin–orbit coupling is added to the collinear state by second variation. In r²SCAN the spin moments within atomic spheres are Mn ±3.49, Ni1 ±0.23, Ni2 ±0.38, Ga ±0.03 μB. The magnetic atoms are taken to be those of Mn.", "The easiest direction is b. Spins along [1 0 0.58] cost 0.157 meV per magnetic atom more, and along [−0.04 0 1], the hardest, 0.230. The barrier between the first two is K = 0.369 MJ/m³, to within about 0.032 from the k-points and how they are summed.", "In meV per magnetic atom, the energy along [1 0 0.58] less that along b is made of +0.018 from spin–orbit coupling in second variation with smearing, +0.016 from removing the smearing and +0.123 from the dipolar fields between the atoms (without a sample's shape). Half the change in each element's spin–orbit energy is Mn −0.023, Ni +0.032, Ga +0.007. That splits what two elements cause together equally between them, and would add up to the first part if second order were exact. The shares leave out what removing the smearing adds, so they are at best a rough guide to which element causes the anisotropy.", "Orbital moments are means over a site's atoms, projected on orthogonalised (Löwdin) atomic orbitals, in second variation, and positive where parallel to the atom's spin.", "The dipolar part is summed over the spin density of the run without spin–orbit coupling. It leaves out each atom's field on itself, taking an atom to be all the points that lie nearest to it.", "In its projected form, r²SCAN sees the spin density only along the direction that is being tested, so a tilt of the spins away from that direction has no exchange field.", "The finest k-mesh has 2,304 points. The directions' energies are summed on it by tetrahedra, which have no smearing but converge more slowly with the k-mesh. The density, the spin and orbital moments and the elements' shares have a Gaussian smearing of 0.1 eV. The PAW data and the cutoff, of 528 eV, are the defaults of the DFT code."]}, "run_times": {"this_property": ["r²SCAN single point (12 atoms, 288 k-points, spin-polarised): 13 s on 8 vCPUs (Intel Xeon).", "NumPy and SciPy, dipolar sum over the spin density: 3 s on 8 vCPUs (Intel Xeon).", "r²SCAN single point with force-theorem magnetic anisotropy, continued from the converged state (12 atoms, 288 k-points, 2,304-point k-mesh for the non-self-consistent bands, spin-polarised): 4.3 min on 8 vCPUs (Intel Xeon).", "Together these used 36 vCPU-minutes."]}}